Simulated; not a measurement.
{"formula": "BaLu2O4", "space_group": "Pnma", "property": "self-trapping of a carrier as a small polaron", "of": {"carrier": "hole"}, "method": {"name": "r²SCAN supercell at one k-point, searched from several distortions in PBEsol, with the carrier's self-interaction avoided by taking its energy from an orbital of the distorted, neutral cell and its forces from a run with a twentieth of it, and corrected for the cell's size", "program": "VASP 6.6.1, with our DFT code for the permittivities, and pydefect 0.10.1 for the correction", "known_error": "In 34 cases in oxides and halides, of which only three were free holes, it agreed with measurement on whether a carrier traps itself."}, "notes": ["The remaining notes are on the crystal's structure and ground state.", "The gap in r²SCAN is typically 20 to 30% too narrow, by our tests."], "caution": "The crystal's structure or ground state is in some doubt; see the notes after the results.", "values": {"trapping_energy_eV": null}, "structure": {"cell": {"a": 10.299, "b": 3.379, "c": 11.93}, "sites": [["Ba", "4c", 0.2463, 0.25, 0.1499], ["Lu", "4c", 0.0724, 0.25, 0.3897], ["Lu", "4c", 0.0782, 0.25, 0.8921], ["O", "4c", 0.07, 0.25, 0.5738], ["O", "4c", 0.2908, 0.25, 0.8461], ["O", "4c", 0.3866, 0.25, 0.5179], ["O", "4c", 0.4804, 0.25, 0.2825]], "relaxed_in": "r²SCAN", "starting_structure": "a calculated one from the Materials Project"}, "ground_state": {"method": "r²SCAN", "program": "our DFT code", "energy_above_hull_meV_per_atom": 0, "magnetic_order": "none"}, "notes_on_the_results": {"notes": ["The supercell has 84 atoms, and its images lie 10.1 Å apart. In that cell, at one mean-value k-point, away from Γ, VASP relaxed six starting distortions with PBEsol, and then with r²SCAN the three lowest that stayed localised. In r²SCAN, at that k-point, the undistorted cell's highest filled orbital is 69% on O and 29% on Lu, counting only what lies within spheres about the atoms. The hole's level is the energy of the highest filled orbital of the distorted, neutral cell.", "Self-trapping energy: not settled, since r²SCAN puts Lu's 4f levels so high that they make much of the valence-band top, from which the hole's energy is counted.", "In the lowest state whose relaxation finished in r²SCAN, the hole traps itself and gains 0.25 eV over a free one at the valence-band top, and its level lies 0.86 eV above that edge. These numbers, and the structure below, are only for information and may be wrong.", "The carrier is shared by two O, which close from 2.92 to 2.75 Å and hold 25% of its orbital each.", "These energies already include pydefect's correction for the cell's small size, mostly for the ions' polarisation beyond it. It lowers the hole's energy by 0.31 eV and deepens its level by 0.63 eV, but those parts depend on the supercell. The correction uses a high-frequency permittivity of 4.1 to 4.2 by axis, and a static permittivity of 16.3 to 18.8 by axis.", "The remaining notes are on the crystal's structure and ground state.", "Learned potentials relaxed some other structures of this formula and put them higher, and DFT didn't calculate them, so one may still be lower."]}, "run_times": {"this_property": ["Our DFT code, r²SCAN single point (28 atoms, 24 k-points): 40 s on 4 vCPUs (Intel Xeon Platinum 8259CL).", "Our DFT code, r²SCAN DFPT Γ-point phonons, permittivity and Born charges with their ground state (28 atoms, 24 k-points, further k-points of its own for the field's response): 7 s on one H100 GPU.", "pydefect, finite-size charge corrections, 9 runs: 3 to 10 s each on 4 vCPUs, summing to 47 s."]}}